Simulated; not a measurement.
{"film": "amorphous In–Ga–Zn oxide (In:Ga:Zn = 1:2:1)", "defect": "two H in an oxygen vacancy", "method": "Plane-wave PAW DFT in VASP 6.6.1, with the potentials In_d, Ga_d_GW, Zn, O and H, at 450 eV, in a periodic amorphous cell of about 72 metal atoms, made self-consistent at the one k-point (¼, ¼, ¼). Each run begins with a rough one in PBEsol, which in a charged cell gives a BRMIX warning, as it starts from neutral atoms. Every run is a single point at a structure that r²SCAN relaxed in our DFT code, in a cell that a learned potential had quenched. A defect's structure is a minimum from a search about one site. It needn't be the lowest there, nor its charge the stable one. The cell has one defect for about 100 O, and a uniform background cancels any charge. Its O are matched to the perfect film's by the least movement, which also names any vacant site, and a distance from the defect is from the nearest of that site and its H. r²SCAN and LAK are meta-GGAs, and HSE06 is a screened hybrid. A quadrupole coupling, as NMR sees it, is C_Q = eQV_zz/h, where V_zz is the largest principal value in size of the electric field gradient at the nucleus, with the atoms at rest and no spin. η is that tensor's asymmetry, from 0 to 1, and near 1 the sign of C_Q means little. Q is 2.85783 for ²H, −25.58 for ¹⁷O, 772 for ¹¹⁵In, 107 for ⁷¹Ga and 122 for ⁶⁷Zn, in mb (Pyykkö, Mol. Phys. 116, 1328, 2018), the last good to 8%. The cores are frozen, so their polarisation is left out. The atoms described are any H, any hydroxyl's O, the nearest metal to any H on metal and, where electrons are trapped, the nearby metal or pair of metals whose spheres gain most s electrons in r²SCAN. Beside an H, those must also match the metals that hold the electrons in our DFT code. If that leaves no O or no metal, the most changed one is added, which is that within 4 Å whose 1s level the defect moves most, up or down. In, Ga and Zn count as bonded to O within 2.65, 2.35 and 2.5 Å, and to H within 2.45, 2.2 and 2.25, and H to O within 1.3.", "film's_making": "The film is modelled by 8 cubic, periodic and stoichiometric cells of 171 atoms, with no surface and no hydrogen of their own. A learned potential cooled each from a melt, at 10 K/ps from 1,900 to 700 K, at no pressure. r²SCAN relaxed the cells to zero pressure, though a cube keeps a shear stress of about 1 GPa, and aged them: it put a vacancy (neutral, and +2) or a proton at each O, or a hydride beside each metal atom, relaxed, undid that and relaxed again, and kept any form that was over 0.04 eV lower with no O–O or metal–metal bond. A wider search can still find lower ones. A sputtered or ALD film isn't made so, and its structure may differ.", "known_errors": "Against PySCF's r²SCAN with all electrons in 11 small molecules, the gradients at In, Ga and Zn were on average 10 to 12% too small with the usual potentials, and 2 to 4% with semicore ones, which free the next s and p shells. With either they were about 4% too small at O, and 3% too large at H. In four cells of amorphous InGaZnO₄, semicore potentials raised In's by 10%, Ga's by 9% and Zn's by 4%. No value here is corrected for that. In five defects' cells with the usual potentials, a cutoff of 600 eV or four k-points moved an element's in r²SCAN by under 1% on average. No larger cell was tried, and no second code has repeated a film.", "lab_check": "Against seven measured couplings of Zn, Ga and O in crystalline oxides and hydroxides, r²SCAN's median miss was 20%, which misses our bar of 15%, LAK's 20% and HSE06's 18%. r²SCAN's were 20 to 26% too small at three Ga, 43% at the one Zn, and up to 17% too large at three O. With semicore potentials, which we tried afterwards, its median miss was 18%. We found none at In or H, or in a film.", "series": "Quadrupole couplings: pairs of H in oxygen vacancies in amorphous In–Ga–Zn oxide (In:Ga:Zn = 1:2:1)", "cell": {"name": "cell 5, site 157", "atoms_with_no_defect": "In18 Ga36 Zn18 O99", "side_Å": 13.03, "film's_density_g/cm³": 5.66}, "charge": "+2", "hydrogen_is": "one H on metal and a hydroxyl", "metals_about_the_vacant_site_in_the_perfect_film": "In2GaZn", "atoms_within_4_Å_of_the_defect_or_described_below,_by_their_numbers_in_this_cell,_xyz_in_Å": "the vacant site: 0.02 -0.22 -0.42; H 170: 0.00 0.00 0.00; H 171: 3.02 -2.31 -1.99; O 149: 2.64 -1.73 -1.30; Zn 68: -1.18 1.31 -0.04; In 2: 1.15 0.03 1.62; In 13: 0.55 -2.32 -0.77; O 77: 4.40 -3.89 -3.13; Ga 33: -0.31 0.26 -2.85; O 103: -0.15 -1.55 -2.62; O 132: -1.53 1.32 -1.93; O 166: 1.34 1.08 -2.43; In 7: 3.16 0.36 -1.44; O 147: 1.31 -2.10 1.20; O 165: -2.61 0.44 0.90; O 88: 3.90 -4.44 -0.31; O 154: 2.81 0.69 0.54; In 4: 3.15 -3.03 0.95; Zn 65: 5.37 -4.27 -1.46; O 134: -0.35 -0.71 3.00; O 153: 1.68 -3.92 -4.31; O 74: 0.81 2.01 2.26; O 148: 1.05 -4.32 -0.57; Ga 31: 3.09 -4.98 -3.76; O 145: -0.77 3.15 0.46; Ga 19: -2.13 -0.29 2.54; O 168: -1.36 -3.22 -0.98; O 121: 5.23 0.07 -0.95; Ga 27: 2.45 -5.47 -0.63; O 161: -2.12 -2.31 1.63; O 108: 5.16 -2.41 1.05; In 16: 5.92 -3.09 -4.21; Zn 55: 1.06 -2.24 -5.23; Ga 28: -2.87 -2.70 -0.06; Zn 58: 1.09 3.53 1.09; O 82: 2.64 -6.16 -2.32; O 87: -3.65 -1.36 -1.06; O 112: 4.93 -1.72 -5.38; In 8: -0.15 -2.83 2.81", "nuclei": [{"nucleus": "²H of atom 170", "is": "an H on metal", "neighbours_(and_how_many_O_each_metal_has)": "Zn at 1.76 Å (3 O), In at 1.99 Å (5 O); nearest O at 2.75 and 2.79 Å", "C_Q_MHz": {"r²SCAN": 0.034, "LAK": 0.035, "HSE06": 0.035}, "η": {"r²SCAN": 0.97, "LAK": 0.97, "HSE06": 0.99}}, {"nucleus": "²H of atom 171", "is": "a hydroxyl's H", "neighbours_(and_how_many_O_each_metal_has)": "nearest O at 0.974 and 2.38 Å; its O has In at 2.16 Å (5 O), In at 2.24 Å (5 O), In at 2.65 Å (5 O)", "C_Q_MHz": {"r²SCAN": 0.276, "LAK": 0.277, "HSE06": 0.277}, "η": {"r²SCAN": 0.05, "LAK": 0.05, "HSE06": 0.05}}, {"nucleus": "¹⁷O of atom 149", "is": "a hydroxyl's O", "neighbours_(and_how_many_O_each_metal_has)": "In at 2.16 Å (5 O), In at 2.24 Å (5 O), In at 2.65 Å (5 O); H at 0.974 Å", "from_the_defect_Å": 0.97, "in_the_perfect_film": "In at 2.07 Å (5 O), In at 2.12 Å (6 O), In at 2.20 Å (5 O)", "moved_from_there_Å": 0.24, "in_the_perfect_film_in_r²SCAN": {"C_Q_MHz": 4.59, "η": 0.85}, "C_Q_MHz": {"r²SCAN": -5.96, "LAK": -6.13, "HSE06": -5.97}, "η": {"r²SCAN": 0.77, "LAK": 0.69, "HSE06": 0.82}}, {"nucleus": "⁶⁷Zn of atom 68", "is": "the nearest metal to an H on metal", "neighbours": "O at 1.92, 1.93 and 1.94 Å; H at 1.76 Å; nearest metal Zn at 3.12 Å", "from_the_defect_Å": 1.76, "in_the_perfect_film": "O at 1.92, 1.93, 1.96 and 1.99 Å; nearest metal Ga at 2.90 Å", "moved_from_there_Å": 0.07, "in_the_perfect_film_in_r²SCAN": {"C_Q_MHz": 17.3, "η": 0.28}, "C_Q_MHz": {"r²SCAN": 18.5, "LAK": 18.6, "HSE06": 18.4}, "η": {"r²SCAN": 0.49, "LAK": 0.48, "HSE06": 0.5}}], "other_atoms_within_4_Å": {"columns": "the atom (and its neighbours), its distance from the defect in Å, C_Q in MHz in the perfect film in r²SCAN, the same here in r²SCAN, LAK and HSE06, and η here in r²SCAN", "rows": ["In 2 (5 O and 1 H, was 6 O) 1.99 238 165 163 172 0.39", "In 13 (5 O, was 6 O) 2.20 177 220 217 233 0.83", "O 77 (InGaZn) 2.38 5.31 3.92 -3.54 -4.15 1.00", "Ga 33 (4 O, was 5 O) 2.50 8.9 13.5 13.5 14.2 0.40", "O 103 (InGa2, was InGa2Zn) 2.59 2.36 4.69 4.35 4.91 0.45", "O 132 (Ga2Zn) 2.66 -4.20 4.61 4.27 4.81 0.73", "O 166 (InGa2) 2.73 5.72 5.85 5.38 6.13 0.49", "In 7 (5 O) 2.73 94 92 91 99 0.81", "O 147 (In4) 2.75 -2.35 -2.46 -2.39 -2.53 0.61", "O 165 (Ga2Zn) 2.80 6.20 6.45 6.10 6.61 0.39", "O 88 (InGaZn) 2.85 4.83 5.46 5.06 5.67 0.25", "O 154 (In2Zn) 2.95 4.61 4.76 4.35 5.05 0.18", "In 4 (5 O) 3.03 -247 -238 -237 -251 0.54", "Zn 65 (4 O) 3.10 30.4 32.7 33.2 33.2 0.35", "O 134 (In3Ga, was In2Ga) 3.10 2.73 2.41 2.27 2.49 0.91", "O 153 (Ga2Zn) 3.13 5.15 4.70 4.33 4.94 0.67", "O 74 (InGaZn) 3.13 2.82 2.78 2.62 2.92 0.07", "O 148 (InGaZn) 3.15 3.97 3.72 3.35 3.98 0.81", "Ga 31 (4 O) 3.21 12.0 13.7 13.7 14.3 0.46", "O 145 (InZn3) 3.27 -2.43 -2.37 -2.18 -2.53 0.85", "Ga 19 (5 O) 3.33 16.3 13.0 13.4 13.6 0.61", "O 168 (InGa2Zn) 3.35 -2.35 -2.14 -1.97 -2.30 0.75", "O 121 (In2Ga) 3.41 4.61 4.81 4.47 5.01 0.65", "Ga 27 (4 O) 3.49 6.5 5.9 5.8 6.1 0.73", "O 161 (In2Ga2) 3.54 2.47 2.15 1.95 2.32 0.86", "O 108 (In2Ga) 3.72 4.41 5.35 5.04 5.55 0.43", "In 16 (5 O) 3.73 409 414 408 434 0.72", "Zn 55 (4 O) 3.79 -20.9 40.6 41.5 40.9 0.63", "Ga 28 (4 O) 3.83 17.0 14.6 14.5 15.2 0.58", "Zn 58 (4 O) 3.85 16.5 14.7 15.0 15.0 0.85", "O 82 (Ga3) 3.88 4.31 4.29 3.92 4.50 0.53", "O 87 (Ga2Zn) 3.90 4.95 4.95 4.49 5.18 0.35", "O 112 (InGaZn) 3.93 5.26 5.20 4.81 5.45 0.86", "In 8 (6 O) 3.99 255 -261 -260 -277 0.51"]}, "run_times": ["r²SCAN ground state, with core levels and field gradients, in VASP, 2 runs (171 to 172 atoms): 551 to 725 s each on 16 vCPUs (AMD EPYC, Intel Xeon).", "LAK ground state, with core levels and field gradients, in VASP (172 atoms): 1,583 s on 16 vCPUs (AMD EPYC).", "HSE06 ground state, with core levels and field gradients, in VASP (172 atoms): 3,127 s on 16 vCPUs (AMD EPYC)."]}